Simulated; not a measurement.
{"formula": "Y3Au3Bi4", "space_group": "I-43d", "property": "band gap under pressure", "method": {"name": "r²SCAN+rVV10, from cells of slightly less and more volume with the shape and atoms relaxed, at 0 K", "program": "dft", "known_error": "In our tests of r²SCAN on nine mostly stiff crystals without moments, the gap's dE/d ln V was on average 1.0 eV from the measured one and its dE/dP 7 meV per GPa, though a soft crystal's error per GPa can be many times that."}, "notes": ["The slopes leave out spin–orbit coupling, which can change them.", "The remaining notes are on the crystal's structure and ground state.", "Without spin–orbit coupling, the gap in r²SCAN+rVV10 of a compound of Pb, Bi or Po can be far wider than the real one, as it is in PbTe and Bi₂Te₃.", "With spin–orbit coupling a gap in r²SCAN+rVV10 is usually too narrow, so it needn't be nearer the real one than the gap without."], "caution": "The crystal's structure or ground state is in some doubt; see the notes after the results.", "values": {"gap_slope_with_pressure_meV_per_GPa": 27.7, "gap_slope_with_log_volume_eV": -2.24, "least_direct_gap_slope_with_log_volume_eV": -1.77, "hydrostatic_bulk_modulus_GPa": 80.8}, "structure": {"cell": {"a": 10.061}, "sites": [["Y", "12a", 0.375, 0, 0.25], ["Au", "12b", 0.875, 0, 0.25], ["Bi", "16c", 0.0904, 0.0904, 0.0904]], "relaxed_in": "r²SCAN+rVV10", "starting_structure": "a calculated one from the Alexandria database"}, "ground_state": {"method": "r²SCAN+rVV10", "program": "dft", "energy_above_hull_meV_per_atom": 0, "band_gap_eV": 0.58, "band_gap_with_spin_orbit_eV": 0.4, "magnetic_order": "none"}, "notes_on_the_results": {"notes": ["With 2% less and more volume (steps of 0.02 in ln V), and the shape and atoms relaxed, the pressure changes by +1.69 and −1.54 GPa, which is a bulk modulus of 80.8 GPa.", "The r²SCAN+rVV10 gap changes by +45 meV when squeezed and by −44 meV when stretched, so dE/d ln V is −2.24 eV and dE/dP is 27.7 meV per GPa.", "The least direct gap changes by +35 meV when squeezed and by −35 meV when stretched, so its dE/d ln V is −1.77 eV and its dE/dP is 21.9 meV per GPa.", "The remaining notes are on the crystal's structure and ground state.", "The ground state's band edges weren't searched for again with spin–orbit coupling, so its gap with that may be too wide."]}, "run_times": {"this_property": ["r²SCAN+rVV10 relaxation in a fixed cell, 3 runs (20 atoms, 5×5×5 k-mesh): from 14 s (1 step) to 27 s (3 steps) on 16 vCPUs (AMD EPYC), summing to 64 s.", "r²SCAN+rVV10 single point with band energies, 5 runs (20 atoms, 4×4×4 k-mesh, bands at 11 k-points): 11 to 15 s each on 16 vCPUs, summing to 64 s.", "Together these used 34 vCPU-minutes."]}}